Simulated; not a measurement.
{"film": "amorphous In–Ga–Zn oxide (In:Ga:Zn = 1:2:1)", "defect": "one added H", "method": "Plane-wave PAW DFT in VASP 6.6.1, with the potentials In_d, Ga_d_GW, Zn, O and H, at 450 eV, in a periodic amorphous cell of about 72 metal atoms, made self-consistent at the one k-point (¼, ¼, ¼). Each run begins with a rough one in PBEsol, which in a charged cell gives a BRMIX warning, as it starts from neutral atoms. Every run is a single point at a structure that r²SCAN relaxed in our DFT code, in a cell that a learned potential had quenched. A defect's structure is a minimum from a search about one site. It needn't be the lowest there, nor its charge the stable one. The cell has one defect for about 100 O, and a uniform background cancels any charge. Its O are matched to the perfect film's by the least movement, which also names any vacant site, and a distance from the defect is from the nearest of that site and its H. r²SCAN and LAK are meta-GGAs, and HSE06 is a screened hybrid. A hyperfine coupling, as ESR or ENDOR sees it, is between the cell's one unpaired electron and a nucleus, with the atoms at rest, scalar relativity and no spin–orbit coupling. It has an isotropic (Fermi contact) part and a dipolar one, and its principal values include both. The core's polarisation is included for O, and left out for the metals. The nuclear g-factors are 5.586 for ¹H, −0.758 for ¹⁷O, 1.231 for ¹¹⁵In, 1.344 for ⁶⁹Ga and 0.350 for ⁶⁷Zn, from PySCF's table. An atom's spin is that within its own sphere, so the atoms' spins add up to less than one, and H's small sphere holds only about 37% of a neutral H atom's. The spread is the share of the atoms over which the spin lies, by the participation ratio of their spins' sizes. The pattern's standard deviation is that in field of all the ESR lines together, resolved splittings included, from the couplings of all the cell's In, Ga and H, taken as those isotopes, over all directions, at a g of 2 and in a much greater field. It isn't one line's width, and where one nucleus gives most of it, ESR may see separate lines. In, Ga and Zn count as bonded to O within 2.65, 2.35 and 2.5 Å, and to H within 2.45, 2.2 and 2.25, and H to O within 1.3.", "film's_making": "The film is modelled by 8 cubic, periodic and stoichiometric cells of 171 atoms, with no surface and no hydrogen of their own. A learned potential cooled each from a melt, at 10 K/ps from 1,900 to 700 K, at no pressure. r²SCAN relaxed the cells to zero pressure, though a cube keeps a shear stress of about 1 GPa, and aged them: it put a vacancy (neutral, and +2) or a proton at each O, or a hydride beside each metal atom, relaxed, undid that and relaxed again, and kept any form that was over 0.04 eV lower with no O–O or metal–metal bond. A wider search can still find lower ones. A sputtered or ALD film isn't made so, and its structure may differ.", "known_errors": "Such a form is almost never the stable one, and many sites have none. Of about 2,100, 99% lay over the mean of the two neighbouring charges in HSE06, and a neutral H atom by 1.7 to 3.2 eV. In eight small radicals in r²SCAN, each element's largest principal values were on average within 3% of those of PySCF with all electrons. In another, whose spin lies in a p orbital of O, r²SCAN's isotropic part there was 50% too large, and HSE06's 4%. At a Zn with spin in its d shell, the core's term that is left out can exceed the isotropic coupling. In six defects' cells in r²SCAN, four k-points moved the largest isotropic coupling by at most 3%, though in three the gap closed, so a larger cell, which wasn't tried, might not hold the electron so. LAK's and HSE06's values are at r²SCAN's structure, and would differ at their own. No second code has repeated a film.", "lab_check": "Against the largest principal values at ten nuclei, of interstitial Zn in ZnSe, H in CaF₂, muonium in MgO and the radicals ZnH, GaO and InO, HSE06's median miss was 5%, with eight within 30%, which passes our bars of 15% and three quarters. r²SCAN's was 5%, and LAK's 6%. But the only Ga and In among them, in GaO and InO, were 46 and 68% too small in HSE06, 30 and 44% in r²SCAN, and 10 and 12% in LAK. We found no measured coupling of a vacancy, or in a film.", "series": "Hyperfine couplings: added H atoms in amorphous In–Ga–Zn oxide (In:Ga:Zn = 1:2:1)", "cell": {"name": "cell 3, site 125", "atoms_with_no_defect": "In18 Ga36 Zn18 O99", "side_Å": 12.83, "film's_density_g/cm³": 5.66}, "charge": "0", "hydrogen_is": "H on metal", "atoms_within_4_Å_of_the_defect_or_described_below,_by_their_numbers_in_this_cell,_xyz_in_Å": "H 171: 0.00 0.00 0.00; Zn 57: -0.91 -1.45 -0.13; O 133: 2.08 -0.21 0.93; O 131: -0.29 -1.03 -2.04; Ga 31: 0.71 -0.55 2.13; O 140: -2.51 -0.06 0.40; Ga 43: 2.21 1.31 -0.17; O 74: -0.17 -2.07 1.54; O 85: 0.92 2.55 0.37; O 125: -0.54 0.74 2.63; Ga 29: -2.41 1.27 -0.95; O 103: -1.00 2.02 -1.89; Ga 40: -2.12 1.09 1.87; O 111: 2.11 0.93 -1.96; Zn 68: 0.35 1.01 -2.84; O 122: -2.06 2.49 0.58; O 104: 2.57 -1.83 -1.71; O 96: -2.41 -2.57 -0.76; Ga 34: 1.09 -2.16 -2.69; Ga 48: -0.52 3.55 -0.68; O 166: -3.05 -0.13 -2.17; In 3: 3.39 -1.71 0.15; Zn 70: 0.98 -3.54 2.20; In 13: -2.02 -1.62 -3.13", "electrons": "one fewer than O²⁻, OH⁻, H⁻ and H₂ need, as with a neutral H atom or a hole on O", "energy_over_the_mean_of_the_two_neighbouring_charges'_forms_(at_−1,_the_one_that_was_searched_as_H⁻_on_metal)_in_HSE06_in_dft,_which_is_positive_if_this_form_is_never_the_stable_one_eV": 2.12, "spin's_spread": {"r²SCAN": 0.033, "LAK": 0.033, "HSE06": 0.029}, "atom_with_the_most_spin_in_its_sphere": {"r²SCAN": "H 171", "LAK": "H 171", "HSE06": "H 171"}, "nuclei,_which_are_any_H_and_the_atoms_with_the_most_spin_or_contact_density": [{"nucleus": "¹H of atom 171", "neighbours_(and_how_many_O_each_metal_has)": "Zn at 1.72 Å (4 O); nearest O at 2.29 and 2.31 Å", "spin_in_s,_p_and_d": {"r²SCAN": "0.264 0.001 0.000", "LAK": "0.264 0.001 0.000", "HSE06": "0.284 0.000 0.000"}, "isotropic_coupling_MHz": {"r²SCAN": 1021, "LAK": 1013, "HSE06": 1081}, "principal_values_MHz": {"r²SCAN": [1020, 1021, 1023], "LAK": [1012, 1013, 1015], "HSE06": [1079, 1080, 1083]}}, {"nucleus": "¹⁷O of atom 131", "neighbours_(and_how_many_O_each_metal_has)": "Ga at 1.89 Å (4 O), Zn at 2.06 Å (4 O), In at 2.13 Å (6 O), Zn at 2.28 Å (5 O)", "from_the_defect_Å": 2.31, "in_the_perfect_film": "Ga at 1.88 Å (4 O), Zn at 1.99 Å (4 O), In at 2.14 Å (6 O), Zn at 2.35 Å (5 O)", "moved_from_there_Å": 0.14, "spin_in_s,_p_and_d": {"r²SCAN": "0.007 0.094 0.000", "LAK": "0.007 0.101 0.000", "HSE06": "0.007 0.091 0.000"}, "isotropic_coupling_MHz": {"r²SCAN": -56.7, "LAK": -61.1, "HSE06": -55.9}, "principal_values_MHz": {"r²SCAN": [-38.5, -38.8, -92.9], "LAK": [-42.7, -43.2, -97.3], "HSE06": [-38.2, -38.5, -91.0]}}, {"nucleus": "¹⁷O of atom 74", "neighbours_(and_how_many_O_each_metal_has)": "Ga at 1.85 Å (4 O), Zn at 1.93 Å (4 O), Zn at 1.98 Å (5 O)", "from_the_defect_Å": 2.59, "in_the_perfect_film": "Ga at 1.85 Å (4 O), Zn at 1.90 Å (4 O), Zn at 1.97 Å (5 O)", "moved_from_there_Å": 0.06, "spin_in_s,_p_and_d": {"r²SCAN": "0.002 0.077 0.000", "LAK": "0.003 0.080 0.000", "HSE06": "0.003 0.075 0.000"}, "isotropic_coupling_MHz": {"r²SCAN": -17.5, "HSE06": -15.3}, "principal_values_MHz": {"r²SCAN": [-2.2, -2.5, -47.7], "LAK": [-6.0, -6.3, -50.3], "HSE06": [-0.3, -0.5, -44.9]}}, {"nucleus": "⁶⁷Zn of atom 57", "neighbours": "O at 1.93, 1.97, 2.06 and 2.19 Å; H at 1.72 Å; nearest metal Ga at 2.93 Å", "from_the_defect_Å": 1.72, "in_the_perfect_film": "O at 1.90, 1.99, 2.00 and 2.14 Å; nearest metal Ga at 2.91 Å", "moved_from_there_Å": 0.11, "spin_in_s,_p_and_d": {"r²SCAN": "-0.009 0.008 0.076", "LAK": "-0.010 0.006 0.082", "HSE06": "-0.007 0.012 0.065"}, "isotropic_coupling_MHz": {"r²SCAN": -44.2, "LAK": -46.4, "HSE06": -35.5}, "principal_values_MHz": {"r²SCAN": [-23.6, -48.3, -60.7], "LAK": [-24.9, -50.4, -63.9], "HSE06": [-15.2, -40.5, -50.7]}}, {"nucleus": "⁶⁹Ga of atom 31", "neighbours": "O at 1.82, 1.85, 1.86 and 1.86 Å; nearest metal Zn at 2.81 Å", "from_the_defect_Å": 2.31, "in_the_perfect_film": "O at 1.82, 1.83, 1.85 and 1.85 Å; nearest metal Zn at 2.80 Å", "moved_from_there_Å": 0.07, "spin_in_s,_p_and_d": {"r²SCAN": "-0.003 -0.006 0.002", "LAK": "-0.004 -0.006 0.001", "HSE06": "-0.004 -0.006 0.002"}, "isotropic_coupling_MHz": {"r²SCAN": -57.1, "LAK": -58.4, "HSE06": -60.5}, "principal_values_MHz": {"r²SCAN": [-55.7, -57.4, -58.1], "LAK": [-56.9, -58.5, -59.7], "HSE06": [-59.0, -60.9, -61.6]}}, {"nucleus": "⁶⁷Zn of atom 70", "neighbours": "O at 1.98, 1.99, 2.00, 2.23 and 2.34 Å; nearest metal Zn at 2.94 Å", "from_the_defect_Å": 4.29, "in_the_perfect_film": "O at 1.97, 1.98, 2.01, 2.27 and 2.33 Å; nearest metal Zn at 2.96 Å", "moved_from_there_Å": 0.02, "spin_in_s,_p_and_d": {"r²SCAN": "0.002 0.003 0.004", "LAK": "0.002 0.003 0.004", "HSE06": "0.002 0.002 0.002"}, "isotropic_coupling_MHz": {"r²SCAN": 6.8, "LAK": 6.4, "HSE06": 6.0}, "principal_values_MHz": {"r²SCAN": [5.5, 6.4, 8.7], "LAK": [5.0, 6.0, 8.3], "HSE06": [5.1, 5.6, 7.4]}}, {"nucleus": "¹¹⁵In of atom 13", "neighbours": "O at 2.05, 2.09, 2.13, 2.19, 2.23 and 2.59 Å; nearest metal Ga at 2.79 Å", "from_the_defect_Å": 4.06, "in_the_perfect_film": "O at 2.06, 2.10, 2.14, 2.17, 2.29 and 2.47 Å; nearest metal Ga at 2.80 Å", "moved_from_there_Å": 0.14, "spin_in_s,_p_and_d": {"r²SCAN": "-0.001 0.001 0.001", "LAK": "-0.001 0.000 0.001", "HSE06": "-0.001 0.001 0.001"}, "isotropic_coupling_MHz": {"r²SCAN": -20.5, "LAK": -23.6, "HSE06": -18.6}, "principal_values_MHz": {"r²SCAN": [-17.6, -21.6, -22.4], "LAK": [-20.7, -24.7, -25.4], "HSE06": [-15.7, -19.8, -20.3]}}], "ESR_pattern's_standard_deviation_mT": {"whole": {"r²SCAN": 18.6, "LAK": 18.5, "HSE06": 19.7}, "without_the_nucleus_that_adds_most": {"r²SCAN": 3.8, "LAK": 4.0, "HSE06": 3.7}}, "run_times": ["r²SCAN single point with spin, and hyperfine couplings, in VASP (172 atoms): 2,088 s on 16 vCPUs (AMD EPYC).", "LAK single point with spin, and hyperfine couplings, in VASP (172 atoms): 1,360 s on 16 vCPUs (Intel Xeon).", "HSE06 single point with spin, and hyperfine couplings, in VASP (172 atoms): 3,892 s on 32 vCPUs (AMD EPYC)."]}